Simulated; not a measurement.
{"material": "amorphous Y₀.₆Si₀.₄O₁.₇ on Ga₂AsP", "family": "amorphous insulators on silicon, germanium and other cubic channels", "design": {"channel": "Ga2AsP", "host": "Y", "guest": "Si", "share": 0.4, "nitrogen": 0}, "what": "one periodic stack of amorphous Y₀.₆Si₀.₄O₁.₇ and Ga₂AsP(001), with two interfaces", "formula": "Ga48Y28As20O92P20Si19", "method": "A stack is periodic, with two abrupt interfaces on Ga₂AsP(001), and has no native oxide, interlayer, hydrogen or fixed charge. Both of the channel's faces end in Ga. The insulator has just enough extra anions to take the electrons of the faces' cut bonds. The channel is an unstrained, ordered cell of eight atoms, and not a random alloy. The insulator was melted and quenched between the faces by the learned potential PET-MAD, with every mass set to 25 u, under restraints that keep the channel whole, its back bonds free of anions, the anions apart and the film unpolarised. Then r²SCAN relaxed it for up to about eight steps at one k-point, with the channel's inner planes held, and lined up the two sides by the potentials at their atoms. The insulator's edges are medians over 6 cells of the glass alone, which PET-MAD quenched and r²SCAN relaxed. They are from PBE0 with 1/ε∞ of exact exchange, in one snapshot of PET-MAD's zero-point and 300 K vibrations. The channel's edges are HSE06's at r²SCAN's lattice, with the valence edge raised as spin–orbit coupling raises r²SCAN's. The code is our DFT code, but for the channel's lattice and spin–orbit shift and the glass's ε∞, which are VASP's.", "check_against_measurements": {"summary": "This method failed its check, against internal photoemission from one group on 12 channels and photoemission from seven groups on silicon. Between channels, a change in the insulator's conduction edge over the channel's valence edge was 0.68 eV off (root mean square), where 0.5 was allowed and predicting no change gives 0.70. A change of insulator was 0.69 eV off for electrons, against 0.64, and 0.87 for holes, against 0.92. Without silica, both were about twice as far off as predicting no change. Against internal photoemission, the conduction edges of insulators other than silica lay 0.5 eV too low on silicon, on average, and 0.5 eV too high on germanium. Barriers for holes were 0.7 eV too high on average, and Al₂O₃'s and HfO₂'s on silicon 0.9 to 2.3 eV too high. Nine of the alloy channels weren't compared, SiGe among them. The channel's gap, which the barrier for electrons subtracts, is unchecked, as are the density, the permittivity and the bonds.", "properties": {}}, "caveats": ["The potential feels no long-range field, and it sets where the ions near the interface end up, and so the interface's dipole. Melting eight pairs again in r²SCAN moved their mean barriers by up to 0.7 eV, and the standard errors leave that out.", "A stack has a gap if r²SCAN gives it over 0.3 eV at its one k-point. The others are averaged in, and the mean is unsound if they are the majority.", "By our own rule, a cell is partly crystallised if its cations' strongest Bragg peak is over half a perfect crystal's. Glassy ones have 0.15 to 0.4 of it, and some lie between.", "The hybrid's gaps of these glasses can miss those of real films by about 2 eV either way. Silica's is 9.9 eV against a measured 8.9 (Afanas'ev and Stesmans, 2000)."], "this_stack": {"electron_barrier_ev": 1.931, "hole_barrier_ev": 3.161, "r2scan_gap_at_one_k_point_ev": 2.019}, "mean_of_all_stacks": {"electron_barrier_ev": 2.243, "hole_barrier_ev": 2.848, "percent_with_a_gap": 100.0}, "partly_crystallised": false, "strongest_bragg_peak_of_the_cations": 0.282, "mean_atom_of_the_channel_faces": {"bonds_to_insulator_anions": 2.062, "bonds_to_insulator_cations": 0.0, "bonds_along_the_face": 0.0, "share_with_under_four_bonds": 0.0}, "largest_force_left_ev_angstrom": 0.057, "quench_ps": 13.8, "structure_from_learned_potential": {"lattice_angstrom": [[11.115, 0.0, 0.0], [0.0, 11.115, 0.0], [0.0, 0.0, 31.789]], "sites_fractional": [["Ga", 0.9924, 0.0085, 0.4416], ["Ga", 0.2557, 0.254, 0.439], ["Ga", 0.9895, 0.4786, 0.4358], ["Ga", 0.2582, 0.7711, 0.4396], ["Ga", 0.4814, 0.971, 0.4426], ["Ga", 0.7655, 0.2932, 0.44], ["Ga", 0.4927, 0.4779, 0.4353], ["Ga", 0.7968, 0.7978, 0.4392], ["P", 0.1256, 0.3672, 0.3943], ["As", 0.3769, 0.115, 0.3957], ["P", 0.1211, 0.8819, 0.398], ["As", 0.3737, 0.6272, 0.3978], ["P", 0.6343, 0.3842, 0.3913], ["As", 0.8757, 0.1397, 0.3954], ["P", 0.6289, 0.8749, 0.3993], ["As", 0.8827, 0.6328, 0.3941], ["Ga", 0.005, 0.2496, 0.3492], ["Ga", 0.245, 0.9989, 0.3507], ["Ga", 0.009, 0.7521, 0.3497], ["Ga", 0.2462, 0.4996, 0.3516], ["Ga", 0.5069, 0.2481, 0.3512], ["Ga", 0.7474, 0.0066, 0.3526], ["Ga", 0.5075, 0.7506, 0.3523], ["Ga", 0.7531, 0.5098, 0.3489], ["P", 0.125, 0.125, 0.3059], ["As", 0.375, 0.375, 0.3059], ["P", 0.125, 0.625, 0.3059], ["As", 0.375, 0.875, 0.3059], ["P", 0.625, 0.125, 0.3059], ["As", 0.875, 0.375, 0.3059], ["P", 0.625, 0.625, 0.3059], ["As", 0.875, 0.875, 0.3059], ["Ga", 0.0044, 0.0, 0.2622], ["Ga", 0.2456, 0.25, 0.2622], ["Ga", 0.0044, 0.5, 0.2622], ["Ga", 0.2456, 0.75, 0.2622], ["Ga", 0.5044, 0.0, 0.2622], ["Ga", 0.7456, 0.25, 0.2622], ["Ga", 0.5044, 0.5, 0.2622], ["Ga", 0.7456, 0.75, 0.2622], ["P", 0.125, 0.375, 0.2185], ["As", 0.375, 0.125, 0.2185], ["P", 0.125, 0.875, 0.2185], ["As", 0.375, 0.625, 0.2185], ["P", 0.625, 0.375, 0.2185], ["As", 0.875, 0.125, 0.2185], ["P", 0.625, 0.875, 0.2185], ["As", 0.875, 0.625, 0.2185], ["Ga", 0.0044, 0.25, 0.1748], ["Ga", 0.2456, 0.0, 0.1748], ["Ga", 0.0044, 0.75, 0.1748], ["Ga", 0.2456, 0.5, 0.1748], ["Ga", 0.5044, 0.25, 0.1748], ["Ga", 0.7456, 0.0, 0.1748], ["Ga", 0.5044, 0.75, 0.1748], ["Ga", 0.7456, 0.5, 0.1748], ["P", 0.125, 0.125, 0.1311], ["As", 0.375, 0.375, 0.1311], ["P", 0.125, 0.625, 0.1311], ["As", 0.375, 0.875, 0.1311], ["P", 0.625, 0.125, 0.1311], ["As", 0.875, 0.375, 0.1311], ["P", 0.625, 0.625, 0.1311], ["As", 0.875, 0.875, 0.1311], ["Ga", 0.0009, 0.9998, 0.0871], ["Ga", 0.2501, 0.2496, 0.0911], ["Ga", 0.0077, 0.4947, 0.0869], ["Ga", 0.2547, 0.7405, 0.0869], ["Ga", 0.5121, 0.9904, 0.0889], ["Ga", 0.748, 0.2508, 0.0855], ["Ga", 0.5024, 0.5033, 0.085], ["Ga", 0.7414, 0.7503, 0.0837], ["P", 0.1412, 0.3705, 0.0458], ["As", 0.3758, 0.1168, 0.0522], ["P", 0.1189, 0.8606, 0.047], ["As", 0.3891, 0.6347, 0.0378], ["P", 0.62, 0.3705, 0.0401], ["As", 0.8815, 0.1283, 0.0398], ["P", 0.6154, 0.8782, 0.0363], ["As", 0.8687, 0.6082, 0.041], ["Ga", 0.0543, 0.2232, 0.0027], ["Ga", 0.2392, 0.9959, 0.0119], ["Ga", 0.0152, 0.7214, 0.0026], ["Ga", 0.2421, 0.5095, 0.0004], ["Ga", 0.5111, 0.2143, 0.0041], ["Ga", 0.7255, 0.0266, 0.9972], ["Ga", 0.4541, 0.8131, 0.9774], ["Ga", 0.7493, 0.477, 0.9926], ["Y", 0.5331, 0.8072, 0.8638], ["Si", 0.5591, 0.0282, 0.5457], ["O", 0.0759, 0.9091, 0.7646], ["O", 0.8419, 0.7592, 0.5666], ["O", 0.6596, 0.7916, 0.7241], ["O", 0.7665, 0.7263, 0.6476], ["Si", 0.2733, 0.5297, 0.7527], ["Y", 0.2965, 0.2721, 0.6933], ["O", 0.8106, 0.369, 0.9527], ["O", 0.5694, 0.7889, 0.9335], ["O", 0.5739, 0.8634, 0.8], ["O", 0.4771, 0.2539, 0.6435], ["O", 0.221, 0.9826, 0.5606], ["O", 0.6462, 0.7111, 0.5298], ["Y", 0.288, 0.0671, 0.92], ["O", 0.1266, 0.6138, 0.9795], ["Si", 0.791, 0.6828, 0.5269], ["Y", 0.0923, 0.4999, 0.8406], ["O", 0.6305, 0.1442, 0.971], ["O", 0.3552, 0.7067, 0.9452], ["O", 0.3875, 0.2201, 0.9645], ["Si", 0.9374, 0.3416, 0.9263], ["Y", 0.5436, 0.0775, 0.6783], ["O", 0.3242, 0.4505, 0.9512], ["O", 0.8002, 0.9567, 0.9516], ["O", 0.3497, 0.077, 0.6794], ["O", 0.3463, 0.434, 0.7259], ["O", 0.8975, 0.2109, 0.9039], ["O", 0.2326, 0.6483, 0.7248], ["O", 0.657, 0.9268, 0.6558], ["O", 0.1704, 0.3506, 0.5648], ["O", 0.0489, 0.3204, 0.957], ["O", 0.1407, 0.6923, 0.8593], ["O", 0.5142, 0.4361, 0.8164], ["Si", 0.8337, 0.8634, 0.8327], ["O", 0.9018, 0.6309, 0.7424], ["Si", 0.3336, 0.7341, 0.7031], ["O", 0.4918, 0.9199, 0.5697], ["O", 0.4005, 0.6701, 0.6648], ["O", 0.1323, 0.0878, 0.9757], ["Y", 0.5976, 0.5217, 0.5487], ["O", 0.2852, 0.5348, 0.5293], ["Y", 0.3284, 0.8488, 0.5361], ["O", 0.7131, 0.1579, 0.8482], ["Y", 0.8865, 0.288, 0.8319], ["O", 0.6753, 0.1663, 0.7254], ["O", 0.6873, 0.2181, 0.4841], ["O", 0.0462, 0.8149, 0.64], ["Si", 0.2835, 0.438, 0.5682], ["O", 0.0677, 0.6044, 0.5552], ["O", 0.6403, 0.3521, 0.5918], ["O", 0.9062, 0.1592, 0.6625], ["O", 0.918, 0.4859, 0.8041], ["O", 0.1991, 0.7263, 0.4941], ["Y", 0.1371, 0.1537, 0.5445], ["O", 0.5162, 0.985, 0.7371], ["O", 0.3939, 0.3465, 0.442], ["Si", 0.4064, 0.5264, 0.831], ["Si", 0.8491, 0.609, 0.7888], ["Si", 0.5132, 0.2824, 0.5962], ["O", 0.8495, 0.9413, 0.4625], ["O", 0.883, 0.731, 0.8162], ["Si", 0.0514, 0.1616, 0.6628], ["O", 0.9087, 0.2334, 0.5577], ["O", 0.2307, 0.0717, 0.8469], ["Y", 0.6332, 0.0799, 0.794], ["Y", 0.6607, 0.8118, 0.5931], ["O", 0.2938, 0.7601, 0.5974], ["Y", 0.495, 0.5724, 0.9335], ["Si", 0.7409, 0.8282, 0.6829], ["Y", 0.1894, 0.936, 0.6294], ["O", 0.4306, 0.769, 0.7381], ["O", 0.8099, 0.3654, 0.7002], ["O", 0.2938, 0.4501, 0.8482], ["Si", 0.3747, 0.65, 0.6151], ["O", 0.2742, 0.2067, 0.4947], ["Y", 0.4784, 0.2587, 0.4955], ["O", 0.0939, 0.0528, 0.6953], ["Si", 0.6599, 0.4428, 0.8134], ["Y", 0.1709, 0.7338, 0.9244], ["Y", 0.932, 0.0268, 0.7393], ["Y", 0.8278, 0.1023, 0.5123], ["Y", 0.9916, 0.4532, 0.7183], ["O", 0.3064, 0.5178, 0.6107], ["O", 0.0794, 0.2989, 0.8307], ["O", 0.4196, 0.9636, 0.8765], ["O", 0.4666, 0.6194, 0.8651], ["Y", 0.9751, 1.0, 0.924], ["O", 0.1518, 0.9238, 0.9061], ["O", 0.9751, 0.7882, 0.9499], ["O", 0.3727, 0.8659, 0.4662], ["O", 0.8495, 0.7026, 0.4821], ["O", 0.7201, 0.3996, 0.857], ["Y", 0.9573, 0.6525, 0.6138], ["O", 0.249, 0.8462, 0.6908], ["O", 0.0226, 0.0874, 0.492], ["Si", 0.3611, 0.0142, 0.8324], ["O", 0.354, 0.5938, 0.7899], ["O", 0.1143, 0.1264, 0.6182], ["Y", 0.9592, 0.4228, 0.5384], ["O", 0.1458, 0.4786, 0.7695], ["O", 0.3508, 0.9431, 0.972], ["O", 0.794, 0.5381, 0.5382], ["O", 0.7001, 0.004, 0.554], ["O", 0.2605, 0.1908, 0.7538], ["O", 0.7054, 0.5762, 0.7975], ["O", 0.9652, 0.4391, 0.8906], ["O", 0.6987, 0.3428, 0.7776], ["Y", 0.2616, 0.2594, 0.82], ["O", 0.6826, 0.5913, 0.9579], ["Y", 0.7675, 0.7677, 0.936], ["Si", 0.3782, 0.3268, 0.9294], ["O", 0.085, 0.5105, 0.4831], ["O", 0.5064, 0.6479, 0.5931], ["Y", 0.0397, 0.7589, 0.7061], ["O", 0.7326, 0.8264, 0.8687], ["O", 0.8036, 0.9564, 0.7945], ["O", 0.9445, 0.9245, 0.8597], ["O", 0.8878, 0.3787, 0.4666], ["O", 0.9175, 0.4523, 0.606], ["O", 0.0283, 0.5866, 0.6749], ["Y", 0.6813, 0.2511, 0.9062], ["Si", 0.5477, 0.8467, 0.7502], ["Si", 0.7663, 0.277, 0.7371], ["O", 0.3099, 0.2531, 0.8932], ["O", 0.5187, 0.1609, 0.5658], ["O", 0.5134, 0.0439, 0.4971], ["O", 0.882, 0.2156, 0.7622], ["O", 0.3158, 0.9075, 0.8017], ["O", 0.5154, 0.3707, 0.9178], ["Si", 0.1559, 0.5997, 0.5149], ["O", 0.5444, 0.4544, 0.4901], ["O", 0.1002, 0.2918, 0.6815], ["Y", 0.2629, 0.0026, 0.7376], ["Y", 0.8263, 0.3017, 0.6223], ["Y", 0.1275, 0.8739, 0.8317], ["O", 0.8658, 0.8801, 0.7024], ["O", 0.4447, 0.1191, 0.8138], ["O", 0.4181, 0.3626, 0.5652]]}, "structure_after_r2scan": {"lattice_angstrom": [[11.115, 0.0, 0.0], [0.0, 11.115, 0.0], [0.0, 0.0, 31.789]], "sites_fractional": [["Ga", 0.9867, 0.0106, 0.4411], ["Ga", 0.2518, 0.2586, 0.4378], ["Ga", 0.983, 0.4816, 0.4347], ["Ga", 0.254, 0.7752, 0.4382], ["Ga", 0.4768, 0.9743, 0.4418], ["Ga", 0.76, 0.2959, 0.4388], ["Ga", 0.4888, 0.4822, 0.4346], ["Ga", 0.7911, 0.7995, 0.438], ["P", 0.1208, 0.3701, 0.3935], ["As", 0.3738, 0.1175, 0.3951], ["P", 0.1169, 0.8849, 0.397], ["As", 0.3699, 0.6302, 0.3972], ["P", 0.6302, 0.3875, 0.3903], ["As", 0.8709, 0.1415, 0.3948], ["P", 0.6245, 0.8766, 0.3986], ["As", 0.8796, 0.6355, 0.3932], ["Ga", 0.0038, 0.2487, 0.3489], ["Ga", 0.2438, 0.9993, 0.3503], ["Ga", 0.009, 0.7522, 0.3494], ["Ga", 0.2448, 0.4997, 0.3513], ["Ga", 0.5059, 0.2482, 0.3512], ["Ga", 0.7452, 0.0057, 0.3523], ["Ga", 0.5061, 0.7507, 0.352], ["Ga", 0.7524, 0.5099, 0.3485], ["P", 0.125, 0.125, 0.3059], ["As", 0.375, 0.375, 0.3059], ["P", 0.125, 0.625, 0.3059], ["As", 0.375, 0.875, 0.3059], ["P", 0.625, 0.125, 0.3059], ["As", 0.875, 0.375, 0.3059], ["P", 0.625, 0.625, 0.3059], ["As", 0.875, 0.875, 0.3059], ["Ga", 0.0044, 0.0, 0.2622], ["Ga", 0.2456, 0.25, 0.2622], ["Ga", 0.0044, 0.5, 0.2622], ["Ga", 0.2456, 0.75, 0.2622], ["Ga", 0.5044, 0.0, 0.2622], ["Ga", 0.7456, 0.25, 0.2622], ["Ga", 0.5044, 0.5, 0.2622], ["Ga", 0.7456, 0.75, 0.2622], ["P", 0.125, 0.375, 0.2185], ["As", 0.375, 0.125, 0.2185], ["P", 0.125, 0.875, 0.2185], ["As", 0.375, 0.625, 0.2185], ["P", 0.625, 0.375, 0.2185], ["As", 0.875, 0.125, 0.2185], ["P", 0.625, 0.875, 0.2185], ["As", 0.875, 0.625, 0.2185], ["Ga", 0.0044, 0.25, 0.1748], ["Ga", 0.2456, 0.0, 0.1748], ["Ga", 0.0044, 0.75, 0.1748], ["Ga", 0.2456, 0.5, 0.1748], ["Ga", 0.5044, 0.25, 0.1748], ["Ga", 0.7456, 0.0, 0.1748], ["Ga", 0.5044, 0.75, 0.1748], ["Ga", 0.7456, 0.5, 0.1748], ["P", 0.125, 0.125, 0.1311], ["As", 0.375, 0.375, 0.1311], ["P", 0.125, 0.625, 0.1311], ["As", 0.375, 0.875, 0.1311], ["P", 0.625, 0.125, 0.1311], ["As", 0.875, 0.375, 0.1311], ["P", 0.625, 0.625, 0.1311], ["As", 0.875, 0.875, 0.1311], ["Ga", 0.9982, 0.0017, 0.087], ["Ga", 0.2487, 0.2509, 0.0907], ["Ga", 0.0055, 0.4965, 0.0866], ["Ga", 0.2516, 0.7429, 0.0867], ["Ga", 0.5106, 0.9919, 0.0885], ["Ga", 0.7462, 0.2514, 0.0851], ["Ga", 0.5015, 0.5051, 0.0847], ["Ga", 0.7384, 0.7522, 0.0833], ["P", 0.1382, 0.3717, 0.0452], ["As", 0.3718, 0.1166, 0.0513], ["P", 0.1142, 0.8616, 0.0467], ["As", 0.3848, 0.6364, 0.0368], ["P", 0.616, 0.3703, 0.0397], ["As", 0.8783, 0.1287, 0.0388], ["P", 0.6114, 0.8787, 0.0356], ["As", 0.8634, 0.6083, 0.0407], ["Ga", 0.0497, 0.225, 0.0019], ["Ga", 0.234, 0.9966, 0.011], ["Ga", 0.0087, 0.7229, 0.0023], ["Ga", 0.2361, 0.5111, 0.9994], ["Ga", 0.5056, 0.2149, 0.0031], ["Ga", 0.7195, 0.0282, 0.9963], ["Ga", 0.4443, 0.8094, 0.9762], ["Ga", 0.7431, 0.4787, 0.9919], ["Y", 0.5246, 0.8069, 0.8628], ["Si", 0.5494, 0.0346, 0.5442], ["O", 0.0665, 0.9148, 0.7638], ["O", 0.8319, 0.7683, 0.5644], ["O", 0.6469, 0.7925, 0.7223], ["O", 0.756, 0.7328, 0.6458], ["Si", 0.2623, 0.5324, 0.7503], ["Y", 0.2824, 0.2739, 0.6916], ["O", 0.8029, 0.3717, 0.9512], ["O", 0.5608, 0.7881, 0.9322], ["O", 0.5628, 0.8653, 0.7988], ["O", 0.4631, 0.2571, 0.6417], ["O", 0.2112, 0.9889, 0.5593], ["O", 0.6359, 0.7157, 0.5285], ["Y", 0.2786, 0.0663, 0.9193], ["O", 0.1199, 0.6155, 0.9791], ["Si", 0.7806, 0.6876, 0.5259], ["Y", 0.0851, 0.5017, 0.8392], ["O", 0.6254, 0.1465, 0.9698], ["O", 0.3466, 0.7051, 0.9427], ["O", 0.382, 0.2192, 0.9632], ["Si", 0.9298, 0.3429, 0.9252], ["Y", 0.5321, 0.0835, 0.6775], ["O", 0.3159, 0.4505, 0.9502], ["O", 0.7904, 0.9569, 0.9503], ["O", 0.338, 0.0786, 0.6786], ["O", 0.3318, 0.4392, 0.7213], ["O", 0.8882, 0.2143, 0.9021], ["O", 0.2201, 0.6537, 0.724], ["O", 0.6445, 0.932, 0.6549], ["O", 0.1605, 0.3583, 0.5631], ["O", 0.0407, 0.3209, 0.9561], ["O", 0.1327, 0.6929, 0.8582], ["O", 0.508, 0.4393, 0.8137], ["Si", 0.8252, 0.8666, 0.8326], ["O", 0.8925, 0.6358, 0.7413], ["Si", 0.32, 0.74, 0.702], ["O", 0.4814, 0.9261, 0.5677], ["O", 0.3874, 0.6765, 0.6638], ["O", 0.126, 0.0882, 0.9745], ["Y", 0.5871, 0.5276, 0.5485], ["O", 0.2765, 0.5418, 0.5279], ["Y", 0.3173, 0.8544, 0.5348], ["O", 0.7002, 0.1634, 0.8471], ["Y", 0.8764, 0.2931, 0.831], ["O", 0.6612, 0.1749, 0.7247], ["O", 0.6811, 0.2203, 0.4825], ["O", 0.0346, 0.8208, 0.6382], ["Si", 0.2736, 0.4454, 0.5669], ["O", 0.0578, 0.6116, 0.553], ["O", 0.6292, 0.3569, 0.5908], ["O", 0.8939, 0.1625, 0.6589], ["O", 0.9106, 0.4916, 0.8032], ["O", 0.1896, 0.7319, 0.492], ["Y", 0.1298, 0.1599, 0.5431], ["O", 0.51, 0.9893, 0.7358], ["O", 0.3898, 0.351, 0.4402], ["Si", 0.3985, 0.527, 0.8286], ["Si", 0.8424, 0.615, 0.7881], ["Si", 0.5017, 0.2878, 0.5949], ["O", 0.8452, 0.9414, 0.4618], ["O", 0.8796, 0.7372, 0.815], ["Si", 0.0384, 0.1658, 0.6613], ["O", 0.9, 0.2398, 0.556], ["O", 0.2202, 0.0708, 0.8458], ["Y", 0.623, 0.0824, 0.7932], ["Y", 0.6509, 0.8193, 0.5914], ["O", 0.2826, 0.7668, 0.5961], ["Y", 0.4872, 0.5714, 0.9319], ["Si", 0.7284, 0.8327, 0.6817], ["Y", 0.1783, 0.9424, 0.628], ["O", 0.417, 0.777, 0.7367], ["O", 0.8033, 0.368, 0.699], ["O", 0.2864, 0.4491, 0.8453], ["Si", 0.3632, 0.6569, 0.614], ["O", 0.2686, 0.2133, 0.4938], ["Y", 0.4726, 0.2636, 0.4941], ["O", 0.0808, 0.0577, 0.6941], ["Si", 0.6535, 0.4495, 0.8126], ["Y", 0.1619, 0.7337, 0.9235], ["Y", 0.9216, 0.0286, 0.7396], ["Y", 0.8209, 0.1064, 0.5115], ["Y", 0.9821, 0.4594, 0.7165], ["O", 0.2942, 0.5252, 0.6094], ["O", 0.0691, 0.3002, 0.828], ["O", 0.4089, 0.9617, 0.8752], ["O", 0.4566, 0.6195, 0.8631], ["Y", 0.9672, 0.9994, 0.9248], ["O", 0.1426, 0.923, 0.9052], ["O", 0.966, 0.7888, 0.9495], ["O", 0.3669, 0.8703, 0.4651], ["O", 0.8378, 0.7006, 0.4806], ["O", 0.712, 0.4059, 0.8564], ["Y", 0.9462, 0.6588, 0.6118], ["O", 0.2344, 0.8508, 0.6894], ["O", 0.0159, 0.0917, 0.4911], ["Si", 0.3502, 0.0128, 0.8313], ["O", 0.3464, 0.593, 0.7871], ["O", 0.1063, 0.133, 0.6173], ["Y", 0.9506, 0.4281, 0.5374], ["O", 0.1357, 0.4814, 0.7675], ["O", 0.3428, 0.9412, 0.9707], ["O", 0.7847, 0.5445, 0.5393], ["O", 0.6902, 0.0103, 0.5529], ["O", 0.2515, 0.1941, 0.7526], ["O", 0.6986, 0.5842, 0.7976], ["O", 0.9596, 0.4397, 0.8892], ["O", 0.6966, 0.3529, 0.7766], ["Y", 0.2515, 0.2587, 0.8193], ["O", 0.6737, 0.5913, 0.9571], ["Y", 0.7587, 0.7675, 0.9355], ["Si", 0.3686, 0.3263, 0.9286], ["O", 0.0786, 0.5139, 0.4816], ["O", 0.4946, 0.6552, 0.5919], ["Y", 0.0279, 0.7646, 0.704], ["O", 0.724, 0.8256, 0.8676], ["O", 0.7929, 0.9594, 0.7946], ["O", 0.935, 0.9283, 0.8596], ["O", 0.881, 0.383, 0.4654], ["O", 0.9097, 0.457, 0.6048], ["O", 0.0169, 0.5933, 0.6729], ["Y", 0.6733, 0.2545, 0.9056], ["Si", 0.5369, 0.8505, 0.749], ["Si", 0.757, 0.2813, 0.7362], ["O", 0.2974, 0.2533, 0.8927], ["O", 0.508, 0.1674, 0.5638], ["O", 0.5072, 0.0502, 0.4953], ["O", 0.8698, 0.2152, 0.7612], ["O", 0.3039, 0.9075, 0.8003], ["O", 0.5049, 0.371, 0.9158], ["Si", 0.1469, 0.6055, 0.5131], ["O", 0.5393, 0.4581, 0.4896], ["O", 0.0859, 0.2961, 0.6805], ["Y", 0.2505, 0.0058, 0.7369], ["Y", 0.8161, 0.3078, 0.6209], ["Y", 0.1165, 0.8741, 0.8311], ["O", 0.8528, 0.8856, 0.7013], ["O", 0.4333, 0.1179, 0.8126], ["O", 0.408, 0.3698, 0.5643]]}, "definitions": "The barrier for holes is the channel's valence edge less the insulator's, and that for electrons is the insulator's conduction edge less the channel's. By our own rule, the glass's valence edge passes over one filled level for every 20 anions, which in oxides usually puts it 0.2 to 0.7 eV under the highest, and with nitrogen can put it further. Its conduction edge passes over up to as many empty levels that are spread over fewer than ten atoms.", "run_times": ["r²SCAN and HSE06 on the channel's crystal in our DFT code (8 atoms): 49 s on 16 vCPUs (AMD EPYC).", "melt, quench and vibrations of the glass with PET-MAD, 6 runs (108 atoms): 786 to 2,354 s each on 4 vCPUs (AMD EPYC, Intel Xeon).", "r²SCAN relaxation of the glass in our DFT code, 6 runs (108 atoms): 112 to 362 s each on 16 vCPUs (AMD EPYC, Intel Xeon).", "levels of the glass in our DFT code, once with HSE06 and twice with dielectric-dependent PBE0, 6 runs (108 atoms): 221 to 355 s each on 16 vCPUs (AMD EPYC, Intel Xeon).", "melt and quench of the insulator on the channel with PET-MAD, 10 runs (227 atoms): 873 to 2,017 s each on 16 vCPUs (AMD EPYC).", "r²SCAN relaxation of the stack in our DFT code, 10 runs (227 atoms): 156 to 413 s each on 16 vCPUs (AMD EPYC, Intel Xeon)."]}